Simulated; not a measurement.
{"formula": "La4MgMn3O12", "space_group": "P-1", "property": "phonon spectrum", "method": {"name": "harmonic phonons by finite displacements in r²SCAN+U", "program": "Our DFT code for the forces and phonopy 4.13 for the interpolation, with our own scripts for the force constants and sums", "known_error": "In our tests of r²SCAN, 11 of 136 crystals with a measured structure had an imaginary mode, and in 7 crystals whose lowest mode was at 20i to 73i cm⁻¹, VASP's lay within 9 cm⁻¹ of it."}, "notes": ["The force constants are from frozen waves at 8 distinct wavevectors, on a superlattice that is at least 11 Å across.", "The electrons are smeared by 0.15 eV, which weakens any anomaly that comes from the Fermi surface.", "The zone's boundary is listed only where a wave doubles the cell.", "r²SCAN can invent an imaginary mode in a magnetic metal: in our test it gave a stable ferromagnet (hcp Co) a large one, in two programs.", "The k-points can move a metal's low modes far: in our tests a denser mesh raised one by half in one metal, and made a large imaginary one real in another.", "The dispersion's lines are in the reciprocal axes of the conventional cell, and run from Γ up to the wave that doubles the primitive cell. A point with * is interpolated, which is least sure for the lowest branches, and can make a real mode imaginary.", "A negative frequency is an imaginary one.", "Wavevectors q are in the reciprocal axes of the conventional cell.", "The remaining notes are on the crystal's structure and ground state.", "r²SCAN+U can choose the wrong magnetic order, or give one to a crystal that really has none."], "caution": "Some of these results are doubtful; see the notes after them.", "values": {"has_imaginary_modes": true, "most_imaginary_frequency_cm-1": -189, "most_imaginary_at": "q = (0, 1/2, 0)", "highest_frequency_cm-1": 687, "optical_frequencies_at_gamma_cm-1": [71, 82, 98, 102, 122, 123, 128, 129, 136, 137, 148, 155, 161, 170, 173, 189, 190, 198, 238, 245, 255, 260, 268, 276, 284, 294, 306, 310, 316, 329, 339, 347, 351, 353, 361, 365, 371, 373, 379, 391, 392, 401, 416, 425, 428, 432, 467, 491, 494, 536, 537, 548, 556, 573, 586, 597, 663], "frequencies_at_zone_boundary_cm-1": {"q = (0, 1/2, 0)": [-189, 77, 83, 84, 88, 101, 105, 117, 119, 127, 127, 130, 130, 167, 187, 188, 189, 201, 203, 205, 211, 228, 228, 268, 274, 274, 295, 302, 304, 316, 321, 332, 343, 348, 349, 355, 357, 364, 365, 388, 392, 395, 400, 401, 408, 418, 458, 460, 466, 468, 485, 495, 499, 530, 535, 537, 541, 582, 594, 674], "q = (1/2, 0, 0)": [-180, 73, 82, 84, 91, 98, 101, 113, 113, 125, 127, 131, 132, 166, 176, 178, 180, 191, 199, 203, 206, 226, 237, 244, 245, 260, 282, 283, 293, 302, 333, 340, 342, 348, 352, 352, 358, 367, 369, 372, 378, 390, 392, 405, 409, 412, 449, 465, 485, 489, 496, 510, 513, 524, 528, 538, 547, 584, 603, 675], "q = (1/2, 1/2, 0)": [-175, 73, 78, 80, 86, 97, 102, 114, 118, 118, 121, 130, 140, 180, 184, 190, 198, 201, 211, 243, 249, 258, 260, 266, 267, 270, 276, 289, 291, 306, 307, 310, 312, 326, 334, 336, 354, 357, 359, 362, 367, 374, 387, 406, 412, 420, 426, 481, 491, 495, 511, 520, 533, 540, 544, 563, 578, 584, 599, 625], "q = (0, 0, 1/2)": [58, 60, 68, 70, 107, 110, 113, 118, 121, 126, 130, 131, 148, 148, 172, 174, 177, 182, 192, 198, 200, 232, 241, 260, 265, 276, 279, 286, 303, 310, 327, 330, 334, 344, 350, 352, 358, 366, 366, 372, 381, 390, 406, 410, 417, 427, 430, 449, 453, 465, 470, 476, 495, 537, 552, 557, 573, 577, 589, 679], "q = (1/2, 0, 1/2)": [79, 86, 87, 92, 101, 104, 111, 112, 118, 118, 124, 125, 159, 169, 181, 181, 195, 199, 204, 213, 223, 224, 238, 241, 264, 268, 286, 312, 313, 322, 326, 337, 345, 351, 355, 364, 365, 370, 376, 381, 384, 386, 401, 403, 411, 422, 444, 458, 463, 494, 499, 506, 509, 514, 524, 529, 541, 571, 608, 687], "q = (0, 1/2, 1/2)": [79, 86, 88, 93, 97, 100, 102, 105, 125, 126, 127, 129, 174, 180, 182, 183, 198, 201, 202, 203, 250, 266, 266, 268, 277, 284, 286, 291, 306, 329, 331, 334, 340, 344, 354, 359, 366, 373, 384, 390, 392, 394, 399, 411, 415, 427, 449, 456, 468, 475, 476, 489, 497, 501, 529, 531, 535, 570, 599, 687], "q = (1/2, 1/2, 1/2)": [81, 82, 84, 85, 101, 104, 105, 108, 129, 130, 131, 133, 189, 193, 195, 203, 210, 221, 222, 225, 225, 235, 244, 263, 277, 278, 286, 288, 299, 308, 320, 328, 331, 333, 347, 355, 355, 361, 366, 377, 388, 391, 397, 398, 400, 413, 435, 475, 487, 489, 503, 504, 514, 537, 548, 568, 570, 581, 594, 642]}, "dispersion_cm-1": {"(ζ, 0, 0)": {"ζ = 0": [0, 0, 0, 71, 83, 98, 102, 122, 123, 128, 129, 136, 137, 148, 155, 161, 170, 173, 189, 190, 198, 238, 245, 255, 260, 268, 276, 284, 294, 306, 310, 316, 329, 339, 347, 351, 353, 361, 365, 371, 373, 379, 391, 392, 401, 416, 425, 428, 432, 467, 491, 494, 536, 537, 548, 556, 573, 586, 597, 663], "ζ = 1/4*": [-111, 43, 59, 81, 88, 89, 96, 119, 122, 128, 131, 133, 135, 155, 160, 163, 166, 170, 195, 200, 223, 233, 239, 246, 254, 266, 277, 287, 291, 303, 328, 333, 338, 339, 347, 350, 359, 365, 369, 377, 377, 387, 390, 399, 402, 414, 418, 431, 458, 487, 493, 507, 511, 538, 543, 553, 559, 589, 598, 669], "ζ = 1/2": [-180, 73, 82, 84, 91, 98, 101, 113, 113, 125, 127, 131, 132, 166, 176, 178, 180, 191, 199, 203, 206, 226, 237, 244, 245, 260, 282, 283, 293, 302, 333, 340, 342, 348, 352, 352, 358, 367, 369, 372, 378, 390, 392, 405, 409, 412, 449, 465, 485, 489, 496, 510, 513, 524, 528, 538, 547, 584, 603, 675]}, "(0, ζ, 0)": {"ζ = 0": [0, 0, 0, 71, 83, 98, 102, 122, 123, 128, 129, 136, 137, 148, 155, 161, 170, 173, 189, 190, 198, 238, 245, 255, 260, 268, 276, 284, 294, 306, 310, 316, 329, 339, 347, 351, 353, 361, 365, 371, 373, 379, 391, 392, 401, 416, 425, 428, 432, 467, 491, 494, 536, 537, 548, 556, 573, 586, 597, 663], "ζ = 1/4*": [-118, 43, 53, 65, 86, 102, 105, 112, 125, 127, 131, 132, 135, 164, 166, 171, 176, 182, 194, 199, 222, 233, 236, 243, 268, 287, 290, 292, 302, 315, 321, 323, 326, 341, 350, 354, 364, 366, 367, 374, 381, 384, 393, 398, 407, 415, 424, 426, 436, 481, 491, 505, 522, 532, 539, 544, 572, 584, 589, 669], "ζ = 1/2": [-189, 77, 83, 84, 88, 101, 105, 117, 119, 127, 127, 130, 130, 167, 187, 188, 189, 201, 203, 205, 211, 228, 228, 268, 274, 274, 295, 302, 304, 316, 321, 332, 343, 348, 349, 355, 357, 364, 365, 388, 392, 395, 400, 401, 408, 418, 458, 460, 466, 468, 485, 495, 499, 530, 535, 537, 541, 582, 594, 674]}, "(0, 0, ζ)": {"ζ = 0": [0, 0, 0, 71, 83, 98, 102, 122, 123, 128, 129, 136, 137, 148, 155, 161, 170, 173, 189, 190, 198, 238, 245, 255, 260, 268, 276, 284, 294, 306, 310, 316, 329, 339, 347, 351, 353, 361, 365, 371, 373, 379, 391, 392, 401, 416, 425, 428, 432, 467, 491, 494, 536, 537, 548, 556, 573, 586, 597, 663], "ζ = 1/4*": [36, 38, 62, 73, 86, 97, 112, 122, 125, 127, 131, 133, 153, 156, 161, 169, 171, 174, 185, 186, 225, 231, 240, 256, 266, 272, 276, 290, 294, 308, 318, 321, 335, 343, 346, 351, 358, 361, 367, 371, 375, 381, 391, 401, 405, 421, 427, 432, 436, 467, 485, 487, 521, 537, 553, 557, 573, 583, 591, 672], "ζ = 1/2": [58, 60, 68, 70, 107, 110, 113, 118, 121, 126, 130, 131, 148, 148, 172, 174, 177, 182, 192, 198, 200, 232, 241, 260, 265, 276, 279, 286, 303, 310, 327, 330, 334, 344, 350, 352, 358, 366, 366, 372, 381, 390, 406, 410, 417, 427, 430, 449, 453, 465, 470, 476, 495, 537, 552, 557, 573, 577, 589, 679]}}, "density_of_states": {"bin_width_cm-1": 40, "percent_of_modes": [0, 3, 10, 8, 8, 7, 6, 7, 10, 11, 6, 4, 6, 5, 4, 0, 1, 0], "percent_imaginary": 0.6}, "mean_frequency_cm-1": null, "zero_point_energy_meV_per_atom": null, "vibrational_entropy_J_per_K_mol_atoms": null, "isochoric_heat_capacity_J_per_K_mol_atoms": null}, "structure": {"cell": {"a": 5.533, "b": 5.519, "c": 7.811, "alpha": 90.22, "beta": 90.02, "gamma": 90.09}, "sites": [["La", "2i", 0.0095, 0.4744, 0.7525], ["La", "2i", 0.4977, 0.9762, 0.7525], ["Mg", "1a", 0, 0, 0], ["Mn", "1b", 0, 0, 0.5], ["Mn", "1e", 0.5, 0.5, 0], ["Mn", "1h", 0.5, 0.5, 0.5], ["O", "2i", 0.0662, 0.9891, 0.2603], ["O", "2i", 0.2269, 0.7194, 0.5394], ["O", "2i", 0.233, 0.7153, 0.9648], ["O", "2i", 0.2805, 0.2244, 0.5388], ["O", "2i", 0.286, 0.2302, 0.9646], ["O", "2i", 0.4282, 0.4898, 0.2548]], "relaxed_in": "r²SCAN+U (U = 1.7 eV on Mn)", "starting_structure": "a guess, made by putting other elements into another crystal's structure, and relaxing or resizing it with learned potentials"}, "ground_state": {"method": "r²SCAN+U", "program": "our DFT code", "energy_above_hull_meV_per_atom": 2, "magnetic_order": "ferromagnetic"}, "notes_on_the_results": {"notes": ["The imaginary modes weren't calculated again with more k-points, although too few can make one where the bands are steep.", "There are imaginary modes at 3 of the 8 wavevectors that were calculated. The lowest calculated mode is 189i cm⁻¹ at q = (0, 1/2, 0). It has 94% of its kinetic energy on O, and moves the atoms mostly along c. O moves furthest. So the crystal, as calculated, would distort at 0 K, unless zero-point motion prevents it. Heat can make such a structure stable, which harmonic phonons can't show.", "The sums over the modes don't count as values, since they need every mode to be real. With every imaginary mode, which is 0.6% of all, taken as a real one of the same size, the sums over the zone give a mean frequency of 311 cm⁻¹, a zero-point energy of 57.8 meV per atom, and at 298 K an entropy of 21.4 and a heat capacity of 20.3 J/(K·mol of atoms). The lowest gap in the spectrum runs from 609 to 625 cm⁻¹.", "It's calculated as a metal, without LO–TO splitting, so if the real crystal has a gap, the top of each band of modes may be too low.", "The forces are those of its calculated ferromagnetic order at 0 K.", "The remaining notes are on the crystal's structure and ground state.", "The crystal comes out as a metal with its U, which suits insulators: a U favours moments, and an order of charges or orbitals that would open a gap can be missed."]}, "run_times": {"this_property": ["Our DFT code, r²SCAN+U single point, 289 runs (spin-polarised): from 37 s (20 atoms, 192 k-points) to 9.6 min (40 atoms, 96 k-points) on 16 vCPUs, summing to 11 h.", "phonopy, phonon spectrum and thermal properties from given force constants (20 atoms): 3 s on 4 vCPUs (AMD EPYC).", "phonopy, phonon density of states from given force constants (20 atoms): 2 s on 4 vCPUs (AMD EPYC).", "phonopy, phonon dispersion from given force constants (20 atoms): 1 s on 4 vCPUs (AMD EPYC).", "Together these used 174 vCPU-hours."]}}